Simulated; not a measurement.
{"formula": "Sc3Ag2Ga", "space_group": "P4/mmm", "property": "electric field gradients and quadrupole couplings", "method": {"name": "r²SCAN", "program": "dft", "known_error": "In our tests on 74 crystals, 83 quadrupole couplings of various elements lay typically 10% from the measured ones, and within 25% four times in five, though small ones can be far off."}, "notes": ["The gradients are for atoms at rest. Vzz is the tensor's principal value of largest size. A coupling is the size of eQVzz/h, for the isotope's tabulated quadrupole moment Q (Stone, IAEA, INDC(NDS)-0833, 2021). A site's number counts its element's sites in the structure's order."], "caution": "Some of these results are doubtful; see the notes after them.", "values": {"sites": {"Sc1": {"Vzz_1e21_V_per_m2": -1.03, "asymmetry": 0.0, "isotope": "45Sc", "quadrupole_coupling_size_MHz": 5.48, "highest_NQR_line_MHz": 1.18}, "Sc2": {"Vzz_1e21_V_per_m2": -0.14, "asymmetry": 0.0, "isotope": "45Sc", "quadrupole_coupling_size_MHz": 0.725, "highest_NQR_line_MHz": 0.155}, "Ag": {"Vzz_1e21_V_per_m2": 1.23, "asymmetry": 0.0}, "Ga": {"Vzz_1e21_V_per_m2": -2.64, "asymmetry": 0.0, "Vzz_axis": "along c", "isotope": "69Ga", "quadrupole_coupling_size_MHz": 10.9, "highest_NQR_line_MHz": 5.46}}}, "structure": {"cell": {"a": 3.38, "c": 10.241}, "sites": [["Sc", "1a", 0, 0, 0], ["Sc", "2g", 0, 0, 0.3386], ["Ag", "2h", 0.5, 0.5, 0.1725], ["Ga", "1d", 0.5, 0.5, 0.5]], "relaxed_in": "r²SCAN", "starting_structure": "a calculated one from the Alexandria database"}, "ground_state": {"method": "r²SCAN", "program": "dft", "energy_above_hull_meV_per_atom": 21, "magnetic_order": "none"}, "notes_on_the_results": {"notes": ["By Löwdin's projections, Ga's p orbital along the axis of Vzz holds 1.05 electrons, and the two across it 0.85 each on average. These counts move charge from anions to cations, so they compare only between sites with like neighbours, and to about 0.03 electron. In our tests such counts followed large changes of a gradient, but not always those of about 10%.", "At Sc1, Sc2 and Ag, a coarser mesh of k-points may change the gradient by up to a quarter, or by 0.04 × 10²¹ V/m² where it is small."]}, "run_times": {"this_property": ["r²SCAN single point with electric field gradients (6 atoms, 3,380 k-points): 12 s on 16 vCPUs (AMD EPYC).", "r²SCAN single point with electric field gradients (6 atoms, 1,568 k-points): 21 s on 4 vCPUs (AMD EPYC).", "r²SCAN single point (6 atoms, 726 k-points): 18 s on 4 vCPUs (AMD EPYC).", "Together these used 5.8 vCPU-minutes."]}}